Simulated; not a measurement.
{"formula": "LaFeCo2", "space_group": "R-3m", "property": "magnetic moments under pressure", "method": {"name": "r²SCAN, from cells of slightly less and more volume with the shape and atoms relaxed, at 0 K", "program": "dft", "known_error": "In our tests of r²SCAN on three strongly magnetic metals, the net moment's fall with pressure was within 12% of the measured one in two of them, but three times too small in YFe₂, and in 29 crystals whose d ln m/d ln V was 1 or more, another meta-GGA found no magnetic order in half, and typically differed by a factor of two in the rest."}, "notes": ["The remaining notes are on the crystal's structure and ground state.", "r²SCAN puts the magnetic metals Cr, Fe and Co too low in energy beside many of their compounds, so one that has been made can seem unstable, most of all where that element is among its competing phases.", "r²SCAN can give a metal moments that are too large, or that the real one lacks, and can choose the wrong order."], "values": {"log_moment_slope_with_log_volume": 0.83, "hydrostatic_bulk_modulus_GPa": 85.2}, "structure": {"cell": {"a": 4.107, "c": 15.109}, "sites": [["La", "3a", 0, 0, 0], ["Fe", "3b", 0, 0, 0.5], ["Co", "6c", 0, 0, 0.1862]], "relaxed_in": "r²SCAN", "starting_structure": "a calculated one from the Alexandria database"}, "ground_state": {"method": "r²SCAN", "program": "dft", "energy_above_hull_meV_per_atom": 171, "magnetic_order": "antiferromagnetic"}, "notes_on_the_results": {"notes": ["With 2% less and more volume (steps of 0.02 in ln V), and the shape and atoms relaxed, in the same magnetic order, the pressure changes by +1.77 and −1.64 GPa, which is a bulk modulus of 85.2 GPa. Each 1% of volume changes a by 0.30% and c by 0.41%.", "The integral of the spin density's size, which is 1.77 μB per atom, changes by −1.67% when squeezed and by +1.66% when stretched, so d ln m/d ln V is 0.83."]}, "run_times": {"this_property": ["r²SCAN relaxation in a fixed cell, 5 runs (8 atoms, 722 k-points, spin-polarised): from 12 s (2 steps) to 24 s (3 steps) on 16 vCPUs (Intel Xeon), summing to 88 s."]}}